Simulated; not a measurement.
{"formula": "ScNi4Bi", "space_group": "F-43m", "property": "magnetic ground state among collinear orders", "method": {"name": "r²SCAN", "program": "dft", "known_error": "On metals of V to Ni other than oxides and halides in our tests, it told rightly whether a magnet has a net moment or is an antiferromagnet in 82 of 96, made strong magnets' net moments 14% too large on average, and gave moments to 13 of 22 that have no magnetic order. Its competing phases and elements may have used any of our builds. Put on one zero, their energies agreed within 0.13 meV per atom in nine of ten, but about one magnetic run in fifty ended in another state."}, "notes": ["The moments are spins alone, and a site's is that within a sphere whose radius is about 0.4 of its atom's shortest bond.", "The values with spin–orbit coupling rest on a further run, with no atom moved and the spins started along c. All the others leave it out.", "The polarisation is averaged over about 0.1 eV.", "Moments that are too large can reverse the polarisation's sign, as they do in iron.", "In our tests r²SCAN made most magnetic metals' net moments too large, a few by over half. A weak moment can be several times too large, and even a large one may not be real."], "caution": "Some of these results are doubtful; see the notes after them.", "values": {"magnetic_order": "ferromagnetic", "kind_of_order_is_decided_in_this_method": false, "net_moment_μB_per_formula_unit": 1.01, "magnetisation_T": 0.14, "site_moments_μB": {"Sc": -0.07, "Ni": 0.31}, "spin_polarisation_at_fermi_level_percent": 19, "with_spin_orbit": {"sizes_of_spin_moments_μB": {"Ni": 0.43}, "net_spin_moment_μB_per_formula_unit": 1.48}, "without_it_on_the_same_k_points": {"sizes_of_spin_moments_μB": {"Ni": 0.35}, "net_spin_moment_μB_per_formula_unit": 1.13}, "list_of_orders": [{"order": "parallel spins", "energy_meV_per_magnetic_atom": 0}, {"order": "spins opposed in half of the Ni–Ni pairs at 4.26 Å (0.2 μB on only 3/4 of the Ni)", "energy_meV_per_magnetic_atom": 2.0}, {"order": "no moments", "energy_meV_per_magnetic_atom": 4.1}]}, "structure": {"cell": {"a": 6.95}, "sites": [["Sc", "4a", 0, 0, 0], ["Ni", "16e", 0.6259, 0.6259, 0.6259], ["Bi", "4c", 0.25, 0.25, 0.25]], "relaxed_in": "r²SCAN", "starting_structure": "a calculated one from the Alexandria database"}, "ground_state": {"method": "r²SCAN", "program": "dft", "energy_above_hull_meV_per_atom": 144}, "notes_on_the_results": {"notes": ["By their coarse meshes of k-points, the list's energies can be several meV off.", "The magnetic order is undecided, since the lowest states are too close to rank with confidence. One of them has opposed spins and no net moment, and the values are for another. DFT often gives a metal weak moments that the real one lacks, so this one's may not be real.", "This is the lowest state found from eight collinear starts. The list's distances and energies, per Ni, are from rougher runs with fewer k-points, on the structure relaxed from parallel spins. With the two compared states relaxed and with the full k-points, the best other state lies 0.9 meV per Ni higher.", "It isn't a half-metal: the majority spin has a gap of 0.20 eV, but the Fermi level lies 0.12 eV below it."]}}